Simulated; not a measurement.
{"formula": "Cd3Zn2TeSe4", "space_group": "Imm2", "property": "surface energy and band edges", "of": {"face": "(1 5 2)", "terminations": ["Cd2Se, with CdZn2TeSe3 at 0.22 Å beneath it as cut", "CdZn2TeSe3, with Cd2Se at 0.22 Å beneath it as cut"]}, "method": {"name": "r²SCAN+rVV10 on a slab, with HSE06 for the band edges that are marked so", "program": "dft", "known_error": "In our tests on ten faces, ionisation energies were on average 0.4 eV off in HSE06 and 0.8 in r²SCAN, and up to 1.1 and 1.7 too low (MgO), and seven faces' affinities 0.3 and 0.4 eV off on average, and up to 0.9 and 1.2; the surface energy is untested."}, "notes": ["The slab's two sides differ, so its energy and stress are their means, and any pair of numbers is in the order of the terminations.", "The slab is bare and stoichiometric. A learned potential (PET-OMat) chose its cut and starting positions, from which r²SCAN+rVV10 relaxed it, with its middle held. A reconstruction may have been missed.", "The values leave out spin–orbit coupling.", "The remaining notes are on the crystal's structure and ground state.", "Without spin–orbit coupling, a narrow gap in r²SCAN+rVV10 of a compound of Sb, Te, Hg or Tl can be too wide as well as too narrow."], "structure": {"cell": {"a": 4.215, "b": 21.477, "c": 5.929}, "sites": [["Cd", "2a", 0, 0, 0], ["Cd", "4d", 0, 0.3863, 0.0332], ["Zn", "4d", 0, 0.2042, 0.0311], ["Te", "2b", 0, 0.5, 0.804], ["Se", "4d", 0, 0.1101, 0.8001], ["Se", "4d", 0, 0.2904, 0.7558]], "relaxed_in": "r²SCAN+rVV10", "starting_structure": "a calculated one, made by putting other elements into a structure from the Materials Project or the Crystallography Open Database and relaxing it with the learned potential PET-OMat", "slab": {"atoms": 80, "thickness_A": 16.9, "surface_cell": {"a": 10.31, "b": 12.81, "gamma": 74.3}}}, "values": {"mean_surface_energy_J_per_m2": 0.44, "ionisation_energy_eV": [5.35, 5.49], "electron_affinity_eV": [4.53, 4.67], "ionisation_energy_hse06_eV": [5.58, 5.72], "electron_affinity_hse06_eV": [4.31, 4.45], "mean_tensile_surface_stress_averaged_over_directions_N_per_m": 0.4, "outer_atoms_move_out_from_slab_middle_A": [{"Se": 0.0, "Cd": -0.49}, {"Zn": -0.64, "Se": {"least": 0.05, "greatest": 0.21}, "Te": 0.44, "Cd": -0.55}]}, "ground_state": {"method": "r²SCAN+rVV10", "program": "dft", "energy_above_hull_meV_per_atom": 29, "magnetic_order": "none"}, "notes_on_the_results": {"notes": ["The cut breaks 3.1 Cd–Se (2.64 Å), 3.1 Zn–Se (2.44 to 2.50 Å) and 1.6 Cd–Te (2.77 to 2.79 Å) bonds per nm², for the two new faces together."]}, "run_times": {"this_property": ["The learned potential PET-OMat, first guess at the structure, which DFT may not use (10 atoms): 6 s on 4 vCPUs (Intel Xeon).", "The learned potential PET-OMat, screening and relaxations of candidate slabs, 3 runs (at most 128 atoms): from 34 s (1 face) to 4.5 min (14 faces) on 16 vCPUs (AMD EPYC), summing to 6.4 min.", "r²SCAN+rVV10 relaxation in a fixed cell, 5 runs (cell with vacuum): from 11 s (10 atoms, 24 k-points, 4 steps) to 3.2 min (80 atoms, 8 k-points, 5 steps) on 16 vCPUs (AMD EPYC), summing to 6.5 min.", "r²SCAN+rVV10 relaxation in a fixed cell (10 atoms, 24 k-points, cell with vacuum, 6 steps): 43 s on 4 vCPUs (Intel Xeon 6975P-C).", "r²SCAN+rVV10 relaxation in a fixed cell (80 atoms, 6 k-points, cell with vacuum, 4 steps): 7 s on one H100 GPU.", "r²SCAN+rVV10 single point, 7 runs: from 14 s (10 atoms, 35 k-points, cell with vacuum) to 3.9 min (50 atoms, 10 k-points, cell with vacuum) on 4 vCPUs, summing to 9.3 min.", "r²SCAN+rVV10 single point, 4 runs (cell with vacuum): from 17 s (20 atoms, 35 k-points) to 3.4 min (80 atoms, 10 k-points) on 16 vCPUs (AMD EPYC), summing to 9.7 min.", "r²SCAN+rVV10 single point (50 atoms, 9 k-points, cell with vacuum): 5 s on one H100 GPU.", "r²SCAN+rVV10 single point with band energies, 4 runs (cell with vacuum): from 34 s (20 atoms, 35 k-points, bands at 33 k-points) to 4.5 min (80 atoms, 9 k-points, bands at 14 k-points) on 16 vCPUs (AMD EPYC), summing to 9.8 min.", "r²SCAN+rVV10 single point with band energies (10 atoms, 64 k-points, bands at 1 k-point): 14 s on 4 vCPUs (AMD EPYC).", "HSE06 single point (10 atoms, 64 k-points): 28 s on 16 vCPUs (AMD EPYC).", "r²SCAN+rVV10 single point, 3 runs (cell with vacuum): from 20 s (50 atoms, 3 k-points) to 33 s (50 atoms, 4 k-points) on 16 vCPUs (AMD EPYC), summing to 73 s.", "r²SCAN+rVV10 single point, 2 runs (10 atoms, 12 k-points, cell with vacuum): 11 to 12 s each on 4 vCPUs (AMD EPYC).", "HSE06 single point, 4 runs (cell with vacuum): from 19 s (10 atoms, 12 k-points) to 3.8 min (50 atoms, 3 k-points) on 16 vCPUs (AMD EPYC), summing to 8.2 min.", "r²SCAN+rVV10 relaxation in a fixed cell (20 atoms, 24 k-points, cell with vacuum, 5 steps): 31 s on 16 vCPUs (AMD EPYC).", "r²SCAN+rVV10 single point with band energies (10 atoms, 100 k-points, bands at 1 k-point): 19 s on 4 vCPUs (Intel Xeon 6975P-C).", "Together these used 12 vCPU-hours and 12 s of an H100.", "These runs were for 4 cuts of its faces together."]}}